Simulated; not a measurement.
{"formula": "Sr2AuSb", "space_group": "Fm-3m", "property": "band gap", "method": {"name": "HSE06, without phonons or spin–orbit coupling, but for the values that name the coupling", "program": "dft"}, "notes": ["HSE06's band edges were sought on its k-mesh, at points where the ground state's bands lie at or near their edges, and where its own levels pointed to a narrower gap. So a place that symmetry doesn't fix is usually taken from those bands, and is only rough.", "The change that spin–orbit coupling makes to the gap is from HSE06 made self-consistent with it.", "In our tests on 16 gaps under 4 eV, HSE06 with the coupling was 0.2 eV narrower than measured on average, and it can be 1 eV narrower in an ionic crystal.", "Coordinates of k are in the reciprocal axes of the conventional cell."], "values": {"band_gap_eV": 0.85, "gap_type": "indirect", "valence_top_at": "L", "conduction_bottom_at": "near k = (0.4, 0, 0)", "least_direct_gap_eV": 0.99, "least_direct_gap_at": "L", "band_gap_with_spin_orbit_eV": 0.71, "gap_type_with_spin_orbit": "direct, or nearly so", "least_direct_gap_with_spin_orbit_eV": 0.71}, "structure": {"cell": {"a": 7.834}, "sites": [["Sr", "8c", 0.25, 0.25, 0.25], ["Au", "4a", 0, 0, 0], ["Sb", "4b", 0.5, 0.5, 0.5]], "relaxed_in": "r²SCAN+rVV10", "starting_structure": "a calculated one from the Materials Project"}, "ground_state": {"method": "r²SCAN+rVV10", "program": "dft", "energy_above_hull_meV_per_atom": 16, "band_gap_eV": 0.8, "band_gap_with_spin_orbit_eV": 0.65, "magnetic_order": "none"}, "notes_on_the_results": {"on_the_method": {"known_error": "In our tests on 27 semiconductors to which it gave under 1 eV, HSE06 missed the measured gap by 0.2 eV on average."}}, "run_times": {"this_property": ["HSE06 single point with band energies, 2 runs (4 atoms): 8 s (3×3×3 k-mesh, bands at 2 k-points) and 15 s (5×5×5 k-mesh, bands at 4 k-points) on 16 vCPUs (AMD EPYC).", "HSE06+SOC single point with band energies (4 atoms, 3×3×3 k-mesh, bands at 2 k-points): 35 s on 16 vCPUs (AMD EPYC).", "Together these used 15 vCPU-minutes."]}}